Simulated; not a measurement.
{"formula": "C9H8MnO8", "space_group": "P-1", "property": "orbital make-up of the electronic states", "method": {"name": "r²SCAN+rVV10, with Löwdin's projections of the states", "program": "our DFT code", "known_error": "In our tests on 61 crystals, our DFT code and VASP agreed within 0.05 eV on a centre and 1 point on a share nine times in ten, but another choice of orbitals often changes a share by 10 to 60% of itself, and typically moves a centre by 0.1 eV, or by 0.3 for an early metal's d and 0.7 for a metal's p."}, "notes": ["Our DFT code projects the states on free atoms' orbitals, made orthogonal by Löwdin's method, and our own script averages over energy, so counts and shares are approximate.", "A shell's centre is the mean energy of the middle 80% of its filled states, over all its element's atoms, and its marks are the means around their 10% and 90% points. Its count includes its share of the bonds, so a formally empty shell has one too.", "Energies are from the valence-band top, and states are counted down to −12 eV. A shell may have gaps between its marks, so its centre is a mean and needn't be a level. Weight in a distant band can pull a mark far out, and the centre too.", "The shares of the highest filled and the lowest empty state are means over any states that are degenerate with them. Those within 0.3 eV can differ, since a flatter band nearby can outweigh that state.", "The rest of the states lies in shells that aren't named, such as most elements' outer s, or in no orbital, as between the atoms. Most metals' empty p shells aren't projected on, so their neighbours' counts and shares take in part of that weight.", "The remaining notes are on the crystal's structure and ground state.", "Without a U, the gap in r²SCAN+rVV10 of a compound with moments on an open d shell can be several times too narrow.", "r²SCAN+rVV10 can choose the wrong magnetic order, or give one to a crystal that really has none."], "caution": "Some of these results are doubtful; see the notes after them.", "values": {"filled_shells": {"Mn 3d": {"electrons_per_atom": 5.2, "centre_eV": -1.59, "lower_mark_eV": -4.7, "upper_mark_eV": -0.1}, "H 1s": {"electrons_per_atom": 0.5, "centre_eV": -7.75, "lower_mark_eV": -10.5, "upper_mark_eV": -4.5}, "C 2p": {"electrons_per_atom": 2.4, "centre_eV": -6.03, "lower_mark_eV": -10.1, "upper_mark_eV": -2.2}, "O 2p": {"electrons_per_atom": 4.8, "centre_eV": -5.11, "lower_mark_eV": -9.1, "upper_mark_eV": -2.2}}, "shares_within_0.3_eV_of_the_valence_band_top_percent": {"Mn 3d": 65, "O 2p": 25, "C 2p": 5, "the rest": 5}, "shares_within_0.3_eV_of_the_conduction_band_bottom_percent": {"C 2p": 75, "O 2p": 19, "Mn 3d": 2, "the rest": 4}, "shares_of_the_highest_filled_state_percent": {"Mn 3d": 63, "O 2p": 26, "C 2p": 6, "the rest": 4}, "shares_of_the_lowest_empty_state_percent": {"C 2p": 77, "O 2p": 17, "Mn 3d": 2, "the rest": 4}}, "structure": {"cell": {"a": 6.254, "b": 7.275, "c": 10.69, "alpha": 91.67, "beta": 99.17, "gamma": 100.49}, "sites": [["Mn", "2i", 0.2344, 0.377, 0.4189], ["H", "2i", 0.1861, 0.5522, 0.9008], ["H", "2i", 0.2577, 0.8928, 0.9556], ["H", "2i", 0.2553, 0.9584, 0.3203], ["H", "2i", 0.3288, 0.7382, 0.2031], ["H", "2i", 0.3488, 0.1201, 0.1419], ["H", "2i", 0.3366, 0.7137, 0.5768], ["H", "2i", 0.3995, 0.7508, 0.442], ["H", "2i", 0.5103, 0.969, 0.3186], ["C", "2i", 0.106, 0.3569, 0.6796], ["C", "2i", 0.1185, 0.9488, 0.7149], ["C", "2i", 0.1585, 0.2837, 0.8079], ["C", "2i", 0.1774, 0.0964, 0.8227], ["C", "2i", 0.2018, 0.408, 0.9139], ["C", "2i", 0.2442, 0.0379, 0.9435], ["C", "2i", 0.2706, 0.3498, 0.0342], ["C", "2i", 0.2928, 0.1638, 0.0484], ["C", "2i", 0.3242, 0.4831, 0.1464], ["O", "2i", 0.0193, 0.5, 0.6722], ["O", "2i", 0.0857, 0.1083, 0.3252], ["O", "2i", 0.1583, 0.2714, 0.5881], ["O", "2i", 0.2704, 0.8821, 0.679], ["O", "2i", 0.2987, 0.6537, 0.122], ["O", "2i", 0.3688, 0.8791, 0.3199], ["O", "2i", 0.3896, 0.4369, 0.2542], ["O", "2i", 0.4105, 0.6634, 0.5122]], "relaxed_in": "r²SCAN+rVV10", "starting_structure": "a measured one from the Crystallography Open Database"}, "ground_state": {"method": "r²SCAN+rVV10", "program": "our DFT code", "energy_above_hull_meV_per_atom": 119, "magnetic_order": "antiferromagnetic"}, "notes_on_the_results": {"notes": ["What a shell has below the lowest energy that is counted, as in the 2s bands of N, O and F, is left out, so its count can be short. That limit may run through a band here, so the marks and centres of H 1s and C 2p may depend on it."]}, "run_times": {"this_property": ["Our DFT code, r²SCAN+rVV10 single point with density of states (52 atoms, 48 k-points, 432-point k-mesh for the density of states, spin-polarised): 16 min on 16 vCPUs (AMD EPYC)."]}}